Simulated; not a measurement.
{"material": "amorphous SiO₂/largely crystalline HfO₂ with an oxide layer of 75% Ta and 25% Ga", "family": "dipole layers between amorphous silica and largely crystalline hafnia", "design": {"dopant": "Ga", "codopant": "Ta", "share": 75}, "added_cations_1e14_per_cm2": {"Ga": 1.81, "Ta": 5.44}, "method": "Learned potentials made this structure. NEP89 quenched the two films, and PET-MAD relaxed them, and then, with every mass set to 25 u, melted the middle of the stack at 5000 K, held it at 3200 K for 4.5 ps, cooled it to 1400 K in 9 ps and then to 100 K, and relaxed it. r²SCAN at 500 eV (PAW, Γ point, dipole correction) then relaxed it for up to 12 steps, towards 0.12 eV/Å. Atoms tagged 0 stayed where the potentials put them, and those tagged 2 moved as one body. The undoped stacks' and crystalline oxides' values were calculated beforehand in the DFT code, with the same PAW files. A threshold shift is the vacuum step of a blank, which is the same stack with a layer of HfO₂, less this stack's.", "check_against_measurements": "This method missed its check: for six elements, differences between mean shifts were 0.32 V off, where 0.25 was allowed and predicting no change gives 0.44. That supports a large change's direction, and not its size. The other quantities are unchecked. No measured shift was compared for Ga.", "limits": "There is no silicon channel, gate metal or fixed charge, and the layer was put at the interface by hand. The potentials have no explicit long-range electrostatics. PET-MAD's energies favour large dipoles more than r²SCAN's do, so it probably exaggerates differences between layers. The slab's free faces can set its gap. The melt's height is fixed by an assumed volume for each oxide, which the added thickness mostly repeats.", "note": "This is one small glass. Its step scatters from glass to glass by 0.6 to 1.2 V, depending on the layer, so only the mean of many is a prediction. A state's shares are as the DFT code divides it among the atoms, and another division would give other shares.", "zero_of_the_shifts": "The blank only adds HfO₂ to HfO₂, which should shift nothing, yet its vacuum step lies 0.26 ± 0.05 V from that of the stack with no layer, for an unknown cause. So the zero of these shifts is unsure by about that much, and those from the blank were mostly more negative than the measured ones. This layer's mean shift is negative from the blank and positive from the stack with no layer, so the calculation doesn't show which way it moves a threshold.", "threshold_shift_of_all_cells_V": {"mean": -0.124, "standard_error": 0.075, "cells": 127, "mean_from_the_stack_with_no_layer": 0.145}, "r2SCAN": {"vacuum_step_hafnia_less_silica_eV": -0.994, "slab_gap_eV": 3.599, "highest_filled_state_shares": {"O": 0.95, "Si": 0.0, "Hf": 0.05, "Ta": 0.0, "Ga": 0.0}, "lowest_empty_state_shares": {"O": 0.33, "Si": 0.0, "Hf": 0.04, "Ta": 0.63, "Ga": 0.0}, "threshold_shift_V": -0.499, "largest_force_left_eV_per_angstrom": 0.892, "dopants": {"Ga": {"effective_coordination_number": 3.96, "oxygen_bond_angstrom": 1.84, "share_of_its_oxygens_on_Si": 0.0, "share_of_its_oxygens_on_Hf": 0.88}, "Ta": {"effective_coordination_number": 4.63, "oxygen_bond_angstrom": 1.91, "share_of_its_oxygens_on_Si": 0.16, "share_of_its_oxygens_on_Hf": 0.6}}, "Si_O_Si_bridges": 45, "oxygens_on_one_Si": 6, "O_O_bonds": 0}, "HSE06_on_that_structure": {"vacuum_step_hafnia_less_silica_eV": -1.075, "slab_gap_eV": 4.699}, "structure_from_the_learned_potentials": {"cell_angstrom": [10.5, 10.5, 30.0], "elements": "O Si Si O O Si Si O O Si O O Si O O O O O Si O O O O O O O O O Si O O Si O O O Si Si O O O Si O O O Si O O Si O O Si Si Si O Si O O O O Si O O Si Si Si O Si Si O O O O Hf Hf O Hf Hf O O O Hf Hf O O O O O O O O O O Hf O O O Hf Hf Hf O O O O O O Hf O Hf O O O O O O O O O Hf Hf Hf O O O Hf O O O Hf O O Hf Hf Hf O O Hf O O Hf O O Hf O Hf O Ta O Ga O O Ta O O O O O O Ta O Ta O O O O O O Ga Ta Ta O", "tags": "10001011111010010011000010101010111011110000100001011100011010100010011012111211221212221212222112122111222112121122222121111112121121222211112211111111111111111111111111", "positions_angstrom": [[10.206, 10.482, 10.286], [2.773, 7.508, 6.367], [5.548, 6.995, 7.171], [3.584, 1.217, 8.112], [1.915, 1.785, 10.028], [3.217, 6.475, 8.877], [10.392, 4.999, 10.861], [6.143, 5.336, 13.297], [4.088, 0.571, 10.811], [4.502, 0.524, 12.403], [8.474, 2.427, 9.508], [2.497, 7.604, 7.966], [1.285, 2.478, 11.354], [8.548, 8.969, 6.209], [0.393, 4.509, 6.945], [0.536, 10.212, 13.067], [6.854, 7.806, 7.683], [10.115, 5.268, 9.308], [3.494, 1.603, 9.703], [3.646, 9.86, 13.091], [9.142, 8.653, 8.779], [6.147, 5.694, 6.409], [2.276, 0.732, 5.979], [8.913, 0.657, 7.746], [1.167, 4.044, 11.036], [10.33, 0.14, 5.602], [10.325, 1.891, 11.76], [8.212, 4.478, 7.653], [10.094, 0.281, 11.871], [4.796, 1.503, 5.829], [9.11, 4.261, 11.502], [2.027, 4.667, 6.899], [2.766, 6.701, 10.407], [8.615, 10.288, 12.316], [4.275, 2.963, 10.119], [0.05, 9.358, 9.199], [5.357, 4.121, 9.875], [2.181, 2.225, 12.638], [6.029, 10.462, 12.417], [2.043, 7.889, 12.633], [6.69, 4.342, 7.11], [7.545, 0.778, 5.485], [4.416, 7.71, 6.214], [2.776, 3.269, 6.489], [7.322, 0.504, 11.668], [5.593, 3.934, 8.252], [2.401, 5.958, 5.931], [9.656, 5.201, 7.761], [9.346, 6.672, 7.15], [7.518, 2.096, 11.947], [8.824, 0.057, 6.214], [4.834, 5.726, 12.405], [1.517, 7.368, 11.204], [0.958, 8.41, 10.129], [1.202, 10.078, 6.307], [2.55, 5.073, 8.387], [4.798, 6.534, 8.531], [0.28, 6.38, 11.576], [4.865, 5.363, 10.822], [6.364, 1.635, 6.242], [6.822, 4.072, 10.48], [6.475, 1.238, 7.825], [8.067, 3.189, 10.895], [3.366, 1.736, 6.596], [7.773, 1.135, 8.808], [0.888, 9.844, 7.897], [3.443, 8.286, 13.36], [8.456, 7.984, 7.475], [6.737, 3.186, 5.997], [4.557, 7.3, 12.675], [7.262, 0.229, 10.057], [1.851, 8.677, 5.713], [10.187, 5.727, 19.264], [4.559, 2.103, 24.089], [6.857, 4.254, 16.525], [4.792, 3.287, 20.388], [2.899, 5.724, 19.159], [2.808, 0.955, 24.513], [6.486, 7.475, 20.306], [6.423, 2.402, 18.924], [2.806, 10.02, 22.985], [6.311, 10.019, 22.984], [10.108, 4.462, 20.876], [4.558, 3.356, 22.507], [1.382, 0.812, 15.847], [6.311, 8.646, 24.454], [9.809, 8.645, 24.465], [8.069, 8.608, 22.502], [9.058, 6.998, 20.362], [2.806, 6.207, 24.514], [1.252, 4.305, 18.943], [4.559, 0.631, 22.698], [9.806, 4.765, 22.99], [8.058, 5.884, 22.694], [6.309, 0.954, 24.512], [2.592, 9.206, 17.719], [8.07, 8.758, 20.003], [4.558, 7.354, 24.086], [4.812, 8.676, 20.402], [1.05, 8.608, 22.502], [8.061, 3.358, 22.505], [9.582, 9.954, 20.875], [7.755, 7.417, 15.173], [10.362, 6.414, 17.348], [1.057, 0.635, 22.696], [2.805, 4.767, 22.992], [4.557, 5.881, 22.699], [0.791, 2.859, 20.253], [3.059, 2.218, 19.976], [6.31, 3.396, 24.46], [3.145, 4.763, 20.868], [8.06, 0.634, 22.694], [1.435, 3.7, 14.672], [8.246, 4.991, 18.823], [1.057, 3.356, 22.51], [2.804, 8.647, 24.454], [6.308, 6.206, 24.512], [8.06, 2.101, 24.087], [6.308, 4.768, 22.989], [7.139, 5.54, 14.964], [4.559, 8.606, 22.502], [2.555, 6.613, 17.152], [3.517, 8.138, 14.968], [7.685, 1.322, 20.531], [10.451, 8.95, 18.486], [4.389, 4.434, 18.532], [7.578, 0.036, 18.86], [8.06, 7.354, 24.085], [1.092, 0.731, 19.561], [9.804, 3.394, 24.463], [0.892, 9.248, 20.222], [4.114, 7.865, 16.807], [1.055, 7.355, 24.086], [6.21, 4.722, 20.878], [9.805, 6.202, 24.514], [9.808, 10.016, 22.987], [9.808, 0.95, 24.515], [1.056, 5.882, 22.698], [8.082, 3.186, 17.872], [6.063, 1.966, 21.24], [4.115, 3.643, 15.544], [3.014, 0.546, 18.762], [2.808, 3.396, 24.465], [1.057, 2.101, 24.092], [5.897, 9.459, 16.659], [0.151, 10.432, 14.959], [4.844, 10.188, 19.091], [5.016, 4.542, 16.834], [8.961, 10.002, 15.944], [3.617, 4.785, 13.005], [0.992, 7.904, 17.273], [4.174, 7.348, 19.042], [9.673, 1.659, 14.508], [9.215, 2.367, 19.589], [7.94, 8.01, 18.048], [9.837, 3.276, 16.898], [6.545, 9.878, 20.949], [6.024, 0.793, 17.712], [8.881, 4.612, 14.558], [3.241, 3.236, 13.947], [4.277, 1.409, 17.392], [1.327, 7.094, 19.612], [5.347, 6.325, 16.258], [4.502, 1.88, 13.323], [0.625, 8.616, 15.598], [2.876, 9.636, 20.691], [7.426, 5.886, 20.252], [7.688, 8.766, 16.426], [10.148, 3.333, 15.08], [7.261, 1.637, 16.649]]}, "structure_after_r2SCAN": {"cell_angstrom": [10.5, 10.5, 30.0], "elements": "O Si Si O O Si Si O O Si O O Si O O O O O Si O O O O O O O O O Si O O Si O O O Si Si O O O Si O O O Si O O Si O O Si Si Si O Si O O O O Si O O Si Si Si O Si Si O O O O Hf Hf O Hf Hf O O O Hf Hf O O O O O O O O O O Hf O O O Hf Hf Hf O O O O O O Hf O Hf O O O O O O O O O Hf Hf Hf O O O Hf O O O Hf O O Hf Hf Hf O O Hf O O Hf O O Hf O Hf O Ta O Ga O O Ta O O O O O O Ta O Ta O O O O O O Ga Ta Ta O", "tags": "10001011111010010011000010101010111011110000100001011100011010100010011012111211221212221212222112122111222112121122222121111112121121222211112211111111111111111111111111", "positions_angstrom": [[10.214, 10.478, 10.282], [2.773, 7.508, 6.367], [5.548, 6.995, 7.171], [3.584, 1.217, 8.112], [1.784, 1.698, 9.944], [3.217, 6.475, 8.877], [10.299, 4.944, 10.86], [6.186, 5.147, 13.104], [4.048, 0.522, 10.704], [4.512, 0.392, 12.274], [8.478, 2.412, 9.526], [2.497, 7.604, 7.966], [1.199, 2.35, 11.309], [8.548, 8.969, 6.209], [0.393, 4.509, 6.945], [0.569, 9.958, 12.988], [6.854, 7.806, 7.683], [10.115, 5.268, 9.308], [3.383, 1.579, 9.674], [3.661, 9.746, 13.015], [9.142, 8.653, 8.779], [6.147, 5.694, 6.409], [2.276, 0.732, 5.979], [8.913, 0.657, 7.746], [1.016, 3.924, 11.086], [10.33, 0.14, 5.602], [10.288, 1.765, 11.868], [8.212, 4.478, 7.653], [10.097, 0.136, 11.889], [4.796, 1.503, 5.829], [8.934, 4.269, 11.406], [2.027, 4.667, 6.899], [2.742, 6.645, 10.404], [8.632, 10.055, 12.276], [4.016, 3.018, 10.045], [0.05, 9.358, 9.199], [5.245, 4.018, 9.849], [2.213, 2.02, 12.488], [6.019, 10.286, 12.279], [2.069, 7.758, 12.606], [6.69, 4.342, 7.11], [7.545, 0.778, 5.485], [4.416, 7.71, 6.214], [2.776, 3.269, 6.489], [7.365, 0.339, 11.651], [5.593, 3.934, 8.252], [2.401, 5.958, 5.931], [9.656, 5.201, 7.761], [9.346, 6.672, 7.15], [7.675, 1.889, 12.036], [8.824, 0.057, 6.214], [4.864, 5.65, 12.306], [1.478, 7.295, 11.189], [0.916, 8.361, 10.134], [1.202, 10.078, 6.307], [2.55, 5.073, 8.387], [4.798, 6.534, 8.531], [0.245, 6.305, 11.587], [4.925, 5.364, 10.711], [6.364, 1.635, 6.242], [6.532, 3.572, 10.648], [6.475, 1.238, 7.825], [7.991, 3.044, 10.951], [3.366, 1.736, 6.596], [7.773, 1.135, 8.808], [0.888, 9.844, 7.897], [3.469, 8.169, 13.304], [8.456, 7.984, 7.475], [6.737, 3.186, 5.997], [4.62, 7.212, 12.641], [7.3, 0.18, 10.026], [1.851, 8.677, 5.713], [9.965, 4.712, 18.584], [4.42, 1.107, 23.484], [6.86, 3.681, 16.06], [4.673, 2.337, 19.801], [2.707, 4.794, 18.629], [2.669, -0.041, 23.908], [6.289, 6.571, 19.864], [6.249, 1.48, 18.345], [2.666, 9.025, 22.38], [6.172, 9.023, 22.379], [10.025, 3.51, 20.231], [4.419, 2.36, 21.902], [1.542, 0.044, 16.117], [6.172, 7.65, 23.849], [9.67, 7.649, 23.86], [7.93, 7.612, 21.897], [8.923, 6.015, 19.788], [2.667, 5.211, 23.909], [1.169, 3.406, 18.3], [4.42, -0.364, 22.093], [9.667, 3.77, 22.385], [7.919, 4.888, 22.089], [6.17, -0.042, 23.907], [2.108, 8.313, 17.633], [7.957, 7.769, 19.475], [4.419, 6.358, 23.481], [4.626, 7.873, 19.818], [0.911, 7.612, 21.897], [7.922, 2.362, 21.9], [9.454, 9.022, 20.258], [7.97, 7.001, 14.862], [10.188, 5.484, 16.621], [0.918, -0.361, 22.092], [2.666, 3.771, 22.387], [4.418, 4.885, 22.094], [0.791, 1.979, 19.674], [2.958, 1.295, 19.201], [6.171, 2.4, 23.855], [2.881, 3.721, 20.286], [7.921, -0.361, 22.089], [1.49, 3.5, 14.548], [7.984, 4.101, 18.368], [0.918, 2.361, 21.905], [2.665, 7.651, 23.849], [6.169, 5.21, 23.908], [7.921, 1.106, 23.482], [6.169, 3.772, 22.384], [7.259, 5.152, 14.702], [4.42, 7.61, 21.897], [2.507, 5.923, 16.619], [3.451, 7.976, 14.907], [7.557, 0.355, 19.925], [10.064, 7.957, 17.886], [4.346, 3.678, 18.094], [7.448, -0.906, 18.142], [7.921, 6.358, 23.48], [0.913, -0.079, 18.963], [9.665, 2.398, 23.858], [0.802, 8.412, 19.483], [4.098, 7.281, 16.638], [0.916, 6.359, 23.481], [6.051, 3.758, 20.31], [9.666, 5.206, 23.909], [9.669, 9.02, 22.382], [9.669, -0.045, 23.91], [0.917, 4.886, 22.093], [7.91, 2.341, 17.368], [5.936, 1.008, 20.633], [4.073, 3.238, 15.342], [2.679, -0.202, 17.778], [2.669, 2.4, 23.86], [0.918, 1.105, 23.487], [6.076, 8.798, 15.934], [0.287, 9.934, 14.908], [4.54, 9.021, 18.035], [5.12, 4.09, 16.529], [9.104, 9.579, 15.702], [3.626, 4.728, 12.872], [0.83, 6.96, 16.741], [3.955, 6.438, 18.653], [10.038, 1.273, 14.544], [9.004, 1.447, 18.973], [7.628, 6.989, 17.612], [9.726, 2.875, 16.707], [6.377, 8.997, 20.278], [5.9, -0.003, 16.992], [8.904, 4.146, 14.199], [3.271, 3.104, 13.712], [4.189, 0.622, 16.655], [1.066, 6.131, 18.898], [5.36, 5.867, 15.995], [4.574, 1.791, 13.098], [0.602, 8.008, 15.185], [2.746, 8.713, 20.202], [7.25, 5.008, 19.807], [7.859, 8.223, 16.236], [10.225, 3.053, 14.929], [7.105, 0.969, 16.006]]}, "run_times": ["melt and quench of 2 cells with the learned potential PET-MAD, 64 runs (170 atoms): 2,412 to 5,219 s each on 4 vCPUs (AMD EPYC, Intel Xeon).", "r²SCAN relaxation, 128 runs (170 atoms): 120 to 754 s each on 16 vCPUs (AMD EPYC, Intel Xeon).", "HSE06 single point, 4 runs (170 atoms): 473 to 785 s each on 16 vCPUs (AMD EPYC, Intel Xeon)."]}